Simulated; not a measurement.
{"formula": "Ca5Pt2Au2", "space_group": "Cmce", "property": "electric field gradients and quadrupole couplings", "method": {"name": "r²SCAN", "program": "dft", "known_error": "These runs use's own PAW data, which differ from the ground state's."}, "notes": ["The gradients are for atoms at rest. Vzz is the tensor's principal value of largest size. A coupling is the size of eQVzz/h, for the isotope's tabulated quadrupole moment Q (Stone, IAEA, INDC(NDS)-0833, 2021). A site's number counts its element's sites in the structure's order.", "Spin–orbit coupling is left out, which can move the gradients at and beside Pt and Au. In our tests it moved some heavy elements' by next to nothing, and Bi's in Bi₂Se₃ by over half.", "We haven't compared a gradient at Pt with measurement, so the known error doesn't cover it."], "caution": "Some of these results are doubtful; see the notes after them.", "values": {"sites": {"Ca1": {"Vzz_1e21_V_per_m2": 2.0, "asymmetry": 0.14, "isotope": "43Ca", "quadrupole_coupling_size_MHz": 1.98, "highest_NQR_line_MHz": 0.423}, "Ca2": {"Vzz_1e21_V_per_m2": -0.65, "asymmetry": 0.5, "isotope": "43Ca", "quadrupole_coupling_size_MHz": 0.644, "highest_NQR_line_MHz": 0.134}, "Pt": {"Vzz_1e21_V_per_m2": -17.2, "asymmetry": 0.12}, "Au": {"Vzz_1e21_V_per_m2": 1.29, "asymmetry": 0.32, "Vzz_axis": "along a (towards a neighbouring Ca)", "isotope": "197Au", "quadrupole_coupling_size_MHz": 17.1, "highest_NQR_line_MHz": 8.69}}}, "structure": {"cell": {"a": 15.164, "b": 7.698, "c": 7.736}, "sites": [["Ca", "4a", 0, 0, 0], ["Ca", "16g", 0.1315, 0.1712, 0.3322], ["Pt", "8f", 0, 0.1257, 0.6262], ["Au", "8d", 0.2049, 0, 0]], "relaxed_in": "r²SCAN", "starting_structure": "a calculated one from the Alexandria database"}, "ground_state": {"method": "r²SCAN", "program": "dft", "energy_above_hull_meV_per_atom": 18, "magnetic_order": "none"}, "notes_on_the_results": {"notes": ["At Au, a coarser mesh of k-points changes the gradient by 12%.", "By Löwdin's projections in the DFT code, Au's d orbitals hold 9.73 electrons, and dxy + dx²−y² − (dxz + dyz)/2 − dz² is +0.01, with z along the axis of Vzz. These counts move charge from anions to cations, so they compare only between sites with like neighbours, and to about 0.03 electron. A positive imbalance makes Vzz more positive, but uneven p orbitals, which aren't counted, often outweigh it.", "The gradient at Pt is what is left of large parts that cancel.", "The gradient at Au is less sure than the known error says. Those of linear gold(I) were 11 to 38% too small, and those of square-planar gold(III) up to 1.9 mm/s off, most of all where the measured one is near zero.", "At Ca1, Ca2 and Pt, a coarser mesh of k-points may change the gradient by up to a quarter, or by 0.04 × 10²¹ V/m² where it is small."]}, "run_times": {"this_property": ["r²SCAN single point with electric field gradients (18 atoms, 560 k-points): 1.8 min on 16 vCPUs (Intel Xeon).", "r²SCAN single point with electric field gradients on a coarser k-mesh as a check (18 atoms, 200 k-points): 47 s on 4 vCPUs (Intel Xeon).", "r²SCAN single point (18 atoms, 200 k-points): 21 s on 16 vCPUs (AMD EPYC).", "Together these used 37 vCPU-minutes."]}}